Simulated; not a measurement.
{"formula": "C26H38N6Ni", "space_group": "C2/m", "property": "spin–orbit splittings at the band edges", "method": {"name": "r²SCAN with spin–orbit coupling", "program": "dft", "known_error": "In our tests on 11 semiconductors with no atom heavier than tellurium, r²SCAN's split-off energies were typically 5% under the measured ones (in Carrier and Wei, arXiv:cond-mat/0403409), while its gaps are usually too narrow, and its spin splittings have had only one test against measurement (Sakano et al., arXiv:1205.3005)."}, "notes": ["The bands, and so the gap, were made self-consistent with spin–orbit coupling, with no atom moved.", "The crystal has an inversion, which with time reversal keeps every level twofold, so no band's spins are split.", "Coordinates of k are in the reciprocal axes of the conventional cell.", "The remaining notes are on the crystal's structure and ground state.", "In a crystal of molecules, the gap in r²SCAN+rVV10 was typically 35 to 45% narrower than by G₀W₀ in our tests."], "structure": {"cell": {"a": 10.996, "b": 12.707, "c": 9.148, "beta": 98.69}, "sites": [["N", "4i", 0.2359, 0, 0.8727], ["N", "8j", 0.0718, 0.2132, 0.0935], ["H", "4i", 0.2765, 0, 0.4107], ["H", "4i", 0.3516, 0, 0.6791], ["H", "4i", 0.4233, 0, 0.2306], ["H", "8j", 0.0063, 0.1234, 0.3351], ["H", "8j", 0.0612, 0.2521, 0.384], ["H", "8j", 0.0949, 0.3817, 0.1174], ["H", "8j", 0.1488, 0.1414, 0.4529], ["H", "8j", 0.1797, 0.0955, 0.1936], ["H", "8j", 0.1645, 0.2924, 0.6606], ["H", "8j", 0.1838, 0.2541, 0.8487], ["H", "8j", 0.2516, 0.3227, 0.281], ["Ni", "2a", 0, 0, 0], ["C", "4g", 0, 0.1486, 0], ["C", "4i", 0.144, 0, 0.9219], ["C", "4i", 0.3746, 0, 0.4497], ["C", "4i", 0.4168, 0, 0.6011], ["C", "4i", 0.4572, 0, 0.3485], ["C", "8j", 0.0451, 0.3175, 0.0593], ["C", "8j", 0.0886, 0.1726, 0.3569], ["C", "8j", 0.1559, 0.1756, 0.2232], ["C", "8j", 0.2286, 0.2577, 0.7503]], "relaxed_in": "r²SCAN+rVV10", "starting_structure": "a measured one from the Crystallography Open Database"}, "values": {"r²SCAN_gap_without_the_coupling_eV": 3.68, "r²SCAN_gap_with_the_coupling_eV": 3.67, "valence_top_at": "zone-boundary point k = (0, 0, 0.5)", "conduction_bottom_at": "Γ", "valence_spin_splitting_meV": 0, "valence_spin_splitting_coefficient_α_eV_Å": 0, "conduction_spin_splitting_meV": 0, "conduction_spin_splitting_coefficient_α_eV_Å": 0}, "ground_state": {"method": "r²SCAN+rVV10", "program": "dft", "energy_above_hull_meV_per_atom": 139, "magnetic_order": "none"}, "notes_on_the_results": {"notes": ["Without the coupling, neither edge is a threefold level that lies clear of the other bands, so no split-off energy is given.", "The remaining notes are on the crystal's structure and ground state.", "Its volume ends 9% smaller than in the measured structure from which it began. The calculation leaves out thermal and zero-point expansion."]}, "run_times": {"this_property": ["r²SCAN single point, 2 runs (71 atoms): 6 s (18 k-points) and 22 s (60 k-points) on 16 vCPUs.", "r²SCAN single point with band energies, 2 runs (71 atoms, 18 k-points): 12 s (bands at 21 k-points) and 28 s (bands at 51 k-points) on 16 vCPUs.", "r²SCAN+SOC single point with band energies (71 atoms, 18 k-points, with a search for the band edges over many further k-points): 24 s on 16 vCPUs (Intel Xeon).", "Together these used 25 vCPU-minutes."]}}